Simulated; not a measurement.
{"material": "Pt₃In on GaN(000-1)", "family": "contacts to nitride semiconductors", "design": {"semiconductor": "GaN", "face": "(000-1)", "contact": "Pt3In"}, "name": "Pt₃In on GaN(000-1)", "semiconductor": "GaN", "semiconductor_face": "(000-1)", "contact": "Pt3In", "contact_structure": "relaxed from COD 9009698", "contact_space_group": "Pm-3m", "spin": "none, so any magnetic order is left out", "terminating_element": null, "segregated_element": null, "method": "Periodic cells of alternating semiconductor and contact, each with two interfaces and its own orientation of the contact, which takes the strain. The learned potential PET-MAD chose each cell's endings and arrangement. Our DFT code then relaxed all but the semiconductor's middle in r²SCAN (PAW, 480 eV). A barrier joins r²SCAN's Fermi level to the bulk's HSE06 band edges through the electrostatic potential in that middle, with spin–orbit coupling in the valence edge. It is the named face's, and the interface energy is the mean of that face's and the opposite one's. The interface energy is against the bulk semiconductor and the strained contact, whose strain energy is the learned potential's, at the chemical potentials given, which are in the middle of any range that is left free, and against the pure element for any added atoms. That with no reservoir has each cell at the potentials that favour it least, of those that the two crystals allow. A relaxation has settled once its forces are under 0.12 eV/Å and the next step promises under 0.03 eV, or once they are under 0.35 eV/Å and two steps have gained under 0.03 eV.", "check_against_measurements": {"summary": "This method failed its comparison with measurements on such contacts. Against published electron barriers of 13 contacts on GaN and AlN, it was 1.16 eV off (root mean square), though studies of n-type and p-type layers differ by more than that among themselves. Within one study, the difference between two contacts was 1.00 eV off, which is worse than the 0.42 eV of predicting none. AlGaN₂, BN, most compounds and interface energies are unchecked. That comparison came before the search was made to favour stoichiometric faces, and a rerun of most of its cases was still worse than predicting none. The calculated gaps of GaN and AlN are 3.15 and 5.61 eV, against a measured 3.43 (Liu et al., MRS Proceedings) and 6.02 (Physical Review B 82, 075208, 2010). So these values are this method's, and aren't known to be a real contact's.", "properties": {}}, "notes": ["with one cell, the barrier is that of the arrangement found, and another search could give a different one", "on this polar face the barrier is rough, as the potential's slope in the semiconductor's middle is followed in a straight line to the face", "every interface is clean and at 0 K; the search lets the outer 3 to 4 Å of each crystal mix, which for a reactive metal can take up most or all of the contact, as that may be only 11 Å thick", "the search is short and can miss the lowest arrangement, and the barriers have no image lowering or band bending", "the k-mesh is shifted to leave out the zone's centre, so states at a band's very edge aren't sampled; a negative barrier means that the Fermi level lies in the band, and its size is rough", "VASP supplied the band edges' small steps from the k-mesh to the true extrema, and the spin–orbit shift", "in choosing the cells, any more or less N than a stoichiometric face has was priced at whichever end of the semiconductor's range of chemical potentials favours it least", "the search could add or remove outer atoms, so the element that meets the contact needn't be the one that usually ends this face"], "electron_barrier_eV": 1.92, "hole_barrier_eV": 1.23, "hse06_band_gap_eV": 3.15, "interface_energy_J_per_m2": 0.59, "interface_energy_with_no_reservoir_J_per_m2": 0.99, "values_are": "means over the cells", "cells_without_a_result": 0, "barrier_standard_error_eV": 0.27, "barrier_standard_error_is": "from the 0.27 eV by which such a contact's cells usually scatter", "chemical_potentials_against_the_elements_eV": {"Ga": -0.65, "N": -0.65, "Pt": -0.29, "In": -0.87}, "cells": [{"contact_face": "(111)", "contact_strains_percent": [-2.7, -2.7], "area_angstrom2": 26.4, "formula": "Ga26In6N24Pt18", "electron_barrier_eV": 1.92, "hole_barrier_eV": 1.23, "interface_energy_J_per_m2": 0.59, "rough_electron_barrier_at_the_opposite_face_eV": 1.41, "k_mesh": [6, 6, 1], "largest_force_eV_per_angstrom": 0.034, "relaxation_settled": true, "thickest_mixed_layer_angstrom": 0.0, "contact_atoms": 24, "contact_atoms_over_3.6_angstrom_from_the_semiconductors": 17, "structure_from_the_learned_potential": {"lattice_angstrom": [[4.783, 2.761, 0.0], [-4.783, 2.761, 0.0], [1.599, -0.916, 37.023]], "species": ["Pt", "Pt", "Pt", "In", "In", "Pt", "Pt", "Pt", "Ga", "Ga", "Ga", "N", "N", "N", "Ga", "Ga", "Ga", "N", "N", "N", "Ga", "Ga", "Ga", "N", "N", "N", "Ga", "Ga", "Ga", "N", "N", "N", "Ga", "Ga", "Ga", "N", "N", "N", "Ga", "Ga", "Ga", "N", "N", "N", "Ga", "Ga", "Ga", "N", "N", "N", "Ga", "Ga", "Ga", "N", "N", "N", "Ga", "Ga", "Pt", "Pt", "Pt", "In", "Pt", "Pt", "Pt", "In", "Pt", "In", "Pt", "Pt", "Pt", "In", "Pt", "Pt"], "cartesian_positions_angstrom": [[-0.776, 2.291, -15.638], [1.589, 3.702, -15.637], [-0.813, 5.043, -15.636], [-3.188, 3.68, -15.538], [3.185, 3.681, -13.32], [-1.583, 3.614, -13.112], [0.846, 2.344, -13.113], [0.732, 5.082, -13.114], [1.552, 2.72, -10.722], [-4.729, 2.738, -10.72], [-1.602, 2.813, -10.721], [3.188, 3.678, -10.148], [0.001, 3.678, -10.021], [1.595, 0.916, -9.995], [-1.593, 0.917, -8.144], [-0.0, 3.677, -8.08], [1.594, 0.918, -8.066], [4.771, 2.761, -7.462], [1.604, 2.767, -7.461], [-1.593, 2.744, -7.461], [-1.592, 2.754, -5.507], [-0.006, 0.002, -5.507], [1.599, 2.764, -5.507], [-3.188, 3.679, -4.876], [3.187, 3.68, -4.865], [0.0, 3.681, -4.874], [-3.188, 3.682, -2.917], [3.188, 3.682, -2.917], [0.0, 3.682, -2.917], [-1.594, 2.761, -2.277], [0.0, 0.0, -2.277], [1.594, 2.761, -2.277], [-1.594, 2.761, -0.32], [0.0, 0.0, -0.32], [1.594, 2.761, -0.32], [-3.188, 3.682, 0.32], [3.188, 3.682, 0.32], [0.0, 3.682, 0.32], [-3.188, 3.682, 2.277], [3.188, 3.682, 2.277], [0.0, 3.682, 2.277], [-1.594, 2.761, 2.917], [0.0, 0.0, 2.917], [1.594, 2.761, 2.917], [-1.593, 2.764, 4.867], [0.001, 0.003, 4.869], [1.595, 2.764, 4.873], [-3.186, 3.676, 5.508], [3.195, 3.688, 5.508], [-0.007, 3.688, 5.508], [1.599, 0.991, 7.46], [0.057, 3.648, 7.459], [3.128, 3.656, 7.46], [1.594, 2.764, 8.105], [-4.783, 2.764, 8.075], [-1.594, 2.765, 8.092], [0.002, 0.01, 9.939], [-1.59, 2.769, 9.963], [-3.204, 2.772, 11.837], [-0.785, 4.165, 11.837], [-0.785, 1.374, 11.839], [1.596, 2.772, 11.858], [0.804, 1.391, 14.271], [0.805, 4.145, 14.272], [3.189, 2.77, 14.272], [-1.589, 2.771, 14.294], [-2.39, 1.386, 16.66], [0.004, 0.007, 16.647], [0.006, 2.766, 16.66], [2.397, 1.388, 16.661], [-0.795, 4.143, 19.023], [1.598, 2.767, 19.027], [-3.181, 2.766, 19.023], [-0.794, 1.387, 19.023]]}, "structure_relaxed_in_r2scan": {"lattice_angstrom": [[4.783, 2.761, 0.0], [-4.783, 2.761, 0.0], [1.626, -0.909, 37.058]], "species": ["Pt", "Pt", "Pt", "In", "In", "Pt", "Pt", "Pt", "Ga", "Ga", "Ga", "N", "N", "N", "Ga", "Ga", "Ga", "N", "N", "N", "Ga", "Ga", "Ga", "N", "N", "N", "Ga", "Ga", "Ga", "N", "N", "N", "Ga", "Ga", "Ga", "N", "N", "N", "Ga", "Ga", "Ga", "N", "N", "N", "Ga", "Ga", "Ga", "N", "N", "N", "Ga", "Ga", "Ga", "N", "N", "N", "Ga", "Ga", "Pt", "Pt", "Pt", "In", "Pt", "Pt", "Pt", "In", "Pt", "In", "Pt", "Pt", "Pt", "In", "Pt", "Pt"], "cartesian_positions_angstrom": [[-0.776, 2.293, -15.638], [1.581, 3.7, -15.639], [-0.812, 5.046, -15.634], [-3.189, 3.679, -15.572], [3.188, 3.683, -13.31], [-1.586, 3.606, -13.122], [0.863, 2.344, -13.121], [0.731, 5.101, -13.122], [1.555, 2.716, -10.723], [-4.725, 2.741, -10.72], [-1.608, 2.816, -10.725], [3.19, 3.678, -10.152], [0.002, 3.678, -10.029], [1.596, 0.917, -9.984], [-1.594, 0.918, -8.143], [0.001, 3.679, -8.079], [1.596, 0.918, -8.06], [4.769, 2.762, -7.461], [1.605, 2.769, -7.461], [-1.588, 2.744, -7.461], [-1.592, 2.753, -5.505], [-0.006, 0.001, -5.505], [1.6, 2.765, -5.505], [-3.188, 3.681, -4.878], [3.189, 3.68, -4.865], [0.0, 3.681, -4.874], [-3.188, 3.682, -2.917], [3.188, 3.682, -2.917], [0.0, 3.682, -2.917], [-1.594, 2.761, -2.277], [0.0, 0.0, -2.277], [1.594, 2.761, -2.277], [-1.594, 2.761, -0.32], [0.0, 0.0, -0.32], [1.594, 2.761, -0.32], [-3.188, 3.682, 0.32], [3.188, 3.682, 0.32], [0.0, 3.682, 0.32], [-3.188, 3.682, 2.277], [3.188, 3.682, 2.277], [0.0, 3.682, 2.277], [-1.594, 2.761, 2.917], [0.0, 0.0, 2.917], [1.594, 2.761, 2.917], [-1.594, 2.763, 4.868], [0.0, 0.002, 4.871], [1.595, 2.763, 4.873], [-3.186, 3.677, 5.502], [3.193, 3.688, 5.502], [-0.006, 3.685, 5.502], [1.599, 0.992, 7.457], [0.058, 3.647, 7.457], [3.127, 3.655, 7.457], [1.594, 2.764, 8.108], [-4.782, 2.765, 8.06], [-1.593, 2.765, 8.089], [-0.004, 0.005, 9.92], [-1.592, 2.767, 9.96], [-3.205, 2.767, 11.824], [-0.787, 4.164, 11.83], [-0.785, 1.372, 11.83], [1.599, 2.768, 11.864], [0.793, 1.388, 14.306], [0.794, 4.146, 14.304], [3.186, 2.767, 14.32], [-1.599, 2.768, 14.267], [-2.401, 1.394, 16.691], [-0.003, 0.009, 16.663], [-0.003, 2.766, 16.688], [2.389, 1.39, 16.69], [-0.779, 4.147, 19.052], [1.607, 2.77, 19.056], [-3.175, 2.773, 19.052], [-0.787, 1.387, 19.052]]}}], "notes_on_the_results": {"notes": ["the search could add or remove atoms at the chemical potentials given, as if from a reservoir, and the interface energy includes what that gained; had the two crystals been their only source, with pure elements left over, the same cells would give 0.99 J/m², or less if those elements reacted in turn"]}, "run_times": ["structure search with the learned potential PET-MAD, 2 runs (74 to 132 atoms): 338 to 580 s each on 16 vCPUs (AMD EPYC).", "r²SCAN relaxation in our DFT code (74 atoms): 143 s on 16 vCPUs (AMD EPYC).", "r²SCAN single point in our DFT code (74 atoms): 238 s on 16 vCPUs (AMD EPYC)."]}